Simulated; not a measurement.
{"formula": "Nb5S4", "space_group": "I4/m", "property": "phonon-limited electrical resistivity", "method": {"name": "Harmonic phonons and their coupling to the electrons by linear response in r²SCAN, without spin–orbit coupling, and then the Boltzmann equation, whose result our own script scales to the converged plasma energy", "program": "dft", "known_error": "In our tests it gave 0.35 to 1.6 times the measured resistivities of 37 compounds, and typically 0.85 times."}, "notes": ["The mesh of phonons stands for a supercell 17 Å wide. The electrons' smearing of 0.4 eV, with which the phonons were calculated, can hide a weak charge-density wave. For the sums over the Fermi surface, the phonons and their coupling were interpolated onto a much denser mesh.", "The resistivity that is given without an axis is the inverse of the conductivity's mean over directions, the mean free path is a mean too, and the plasma energy a root mean square.", "In our tests on 20 superconductors, λ in r²SCAN was typically 1.5 times the value inferred from experiment."], "caution": "Some of these results are doubtful; see the notes after them.", "values": {"resistivity_300K_microohm_cm": 100, "resistivity_by_axis_300K_microohm_cm": {"a": 120, "c": 76}, "resistivity_rise_300K_percent_per_K": 0.37, "resistivity_77K_microohm_cm": 15, "resistivity_of_8nm_wire_along_best_of_three_axes_300K_microohm_cm": 90, "current_weighted_mean_free_path_300K_nm": 2.6, "drude_lifetime_300K_fs": 5.1, "electronic_thermal_conductivity_by_wiedemann_franz_300K_W_per_m_K": 7.2, "plasma_energy_eV": 3.1, "plasma_energy_by_axis_eV": {"a": 2.5, "c": 3.9}, "root_mean_square_fermi_speed_1e6_m_per_s": 0.36, "states_of_both_spins_at_fermi_level_per_eV_per_atom": 0.49, "electron_phonon_coupling_lambda": 0.77, "transport_electron_phonon_coupling": 0.94, "phonon_energy_below_which_half_of_the_transport_coupling_lies_meV": 18, "phonon_energy_below_which_half_of_the_resistivity_at_77K_lies_meV": 12}, "structure": {"cell": {"a": 9.664, "c": 3.332}, "sites": [["Nb", "2a", 0, 0, 0], ["Nb", "8h", 0.2981, 0.3746, 0], ["S", "8h", 0.0608, 0.2735, 0]], "relaxed_in": "r²SCAN", "starting_structure": "a calculated one from the Alexandria database"}, "ground_state": {"method": "r²SCAN", "program": "dft", "energy_above_hull_meV_per_atom": 12, "magnetic_order": "none"}, "notes_on_the_results": {"notes": ["In μΩ cm, the resistivity is 1207 times the transport coupling, λ_tr, over the square of the plasma energy in eV, times 0.95 for how fully 300 K excites the phonons, and times 0.90 for the rest: the current favours the states that scatter least, and the bands change within kT of the Fermi level. The rise with temperature and the value at 77 K are by Ziman's formula, which at 77 K lay 10 to 80% above the full Boltzmann equation in our tests.", "The mean free path is so short that a real crystal's resistivity would begin to saturate, below the value given. The wire is a square one along c, the best of three directions at right angles, whose walls scatter every electron diffusely. Wires in other directions may differ: in our two tests on cubic metals, they gave up to 7% more in NiAl, and about twice as much in ReO₃.", "The mean free path isn't scaled to the converged plasma energy, and its convergence with the mesh for the Fermi surface wasn't checked. With an eighth of the points on the mesh for the Fermi surface, the resistivity comes out 2% lower, and the wire's differs by 2%. The full mesh's density of states is within 3% of the converged one. The phonons' own mesh wasn't refined."]}, "run_times": {"this_property": ["r²SCAN single point, 2 runs (9 atoms): 8 s (81 k-points) and 21 s (625 k-points) on 4 vCPUs (Intel Xeon).", "r²SCAN relaxation (9 atoms, 324 k-points, 2 steps): 7 s on 16 vCPUs (Intel Xeon).", "r²SCAN DFPT electron–phonon coupling with its ground state, Boltzmann resistivity and Eliashberg equations (9 atoms, 192 k-points, 24-point q-mesh, 3,000-point fine k- and q-mesh): 14 min on 60 vCPUs (Intel Xeon).", "Together these used 14 vCPU-hours."]}}